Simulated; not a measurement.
{"formula": "CoPd4Ag", "space_group": "P4/mmm", "property": "band gap", "method": {"name": "HSE06, without phonons or spin–orbit coupling", "program": "dft", "known_error": "In our tests HSE06 closed several narrow gaps, of up to 0.3 eV, and an optical one of 0.75 eV. A zero can also be false where the real crystal has a lower symmetry."}, "notes": ["The remaining notes are on the crystal's structure and ground state.", "r²SCAN puts the magnetic metals Cr, Fe and Co too low in energy beside many of their compounds, so one that has been made can seem unstable, most of all where that element is among its competing phases.", "r²SCAN can give a metal moments that are too large, or that the real one lacks, and can choose the wrong order."], "caution": "The crystal's structure or ground state is in some doubt; see the notes after the results.", "values": {"band_gap_eV": 0.0}, "structure": {"cell": {"a": 2.741, "c": 11.76}, "sites": [["Co", "1a", 0, 0, 0], ["Pd", "2g", 0, 0, 0.3221], ["Pd", "2h", 0.5, 0.5, 0.1495], ["Ag", "1d", 0.5, 0.5, 0.5]], "relaxed_in": "r²SCAN", "starting_structure": "a calculated one from the Alexandria database"}, "ground_state": {"method": "r²SCAN", "program": "dft", "energy_above_hull_meV_per_atom": 13, "band_gap_eV": 0.0, "magnetic_order": "antiferromagnetic", "kind_of_order_is_decided_in_this_method": false}, "notes_on_the_results": {"notes": ["The remaining notes are on the crystal's structure and ground state.", "The magnetic order is undecided, since the lowest states are too close to rank with confidence."]}, "run_times": {"this_property": ["HSE06 single point with band energies (12 atoms, 98 k-points, bands at 11 k-points, spin-polarised): 60 s on 16 vCPUs (AMD EPYC).", "HSE06 single point (12 atoms, 98 k-points, spin-polarised): 1.8 h on 16 vCPUs (AMD EPYC).", "Together these used 29 vCPU-hours."]}}